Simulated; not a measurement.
{"formula": "Nd2TiO5", "space_group": "Pnma", "property": "electric field gradients and quadrupole couplings", "method": {"name": "r²SCAN", "program": "our DFT code", "known_error": "In our tests on 74 crystals, 83 quadrupole couplings of various elements lay typically 10% from the measured ones, and within 25% four times in five, though small ones can be far off."}, "notes": ["The gradients are for atoms at rest. Vzz is the tensor's principal value of largest size. A coupling is the size of eQVzz/h, for the isotope's tabulated quadrupole moment Q (Stone, IAEA, INDC(NDS)-0833, 2021). A site's number counts its element's sites in the structure's order.", "Any hyperfine field from the 4f moments of Nd is left out.", "The remaining notes are on the crystal's structure and ground state.", "Nd is calculated as trivalent, with its 4f electrons held in the core, so their moment and levels are left out. Its PAW file is pslibrary's, regenerated with an added f projector that was set by agreement with VASP.", "The gap in r²SCAN is usually too narrow, but the 4f levels that are left out, above all Pr's and Tb's, can really lie inside a wide gap, and make the real one narrower still."], "caution": "Some of these results are doubtful; see the notes after them.", "structure": {"cell": {"a": 10.756, "b": 3.841, "c": 11.484}, "sites": [["Nd", "4c", 0.1056, 0.25, 0.2198], ["Nd", "4c", 0.1379, 0.25, 0.556], ["Ti", "4c", 0.1828, 0.25, 0.8757], ["O", "4c", 0.0223, 0.25, 0.841], ["O", "4c", 0.223, 0.25, 0.0355], ["O", "4c", 0.2644, 0.25, 0.3784], ["O", "4c", 0.2667, 0.25, 0.7299], ["O", "4c", 0.4913, 0.25, 0.1039]], "relaxed_in": "r²SCAN", "starting_structure": "a measured one from the Crystallography Open Database"}, "values": {"sites": {"Nd1": {"Vzz_1e21_V_per_m2": null}, "Nd2": {"Vzz_1e21_V_per_m2": null}, "Ti": {"Vzz_1e21_V_per_m2": -5.17, "asymmetry": 0.24, "Vzz_axis": "towards a neighbouring O", "isotope": "49Ti", "quadrupole_coupling_size_MHz": 30.9, "highest_NQR_line_MHz": 6.58}, "O1": {"Vzz_1e21_V_per_m2": -0.67, "asymmetry": 0.6, "isotope": "17O", "quadrupole_coupling_size_MHz": 0.412, "highest_NQR_line_MHz": 0.117}, "O2": {"Vzz_1e21_V_per_m2": -1.9, "asymmetry": 0.87, "isotope": "17O", "quadrupole_coupling_size_MHz": 1.18, "highest_NQR_line_MHz": 0.318}, "O3": {"Vzz_1e21_V_per_m2": -3.82, "asymmetry": 0.72, "isotope": "17O", "quadrupole_coupling_size_MHz": 2.36, "highest_NQR_line_MHz": 0.655}, "O4": {"Vzz_1e21_V_per_m2": -2.15, "asymmetry": 0.78, "isotope": "17O", "quadrupole_coupling_size_MHz": 1.33, "highest_NQR_line_MHz": 0.366}, "O5": {"Vzz_1e21_V_per_m2": 1.24, "asymmetry": 0.49, "isotope": "17O", "quadrupole_coupling_size_MHz": 0.766, "highest_NQR_line_MHz": 0.22}}}, "ground_state": {"method": "r²SCAN", "program": "our DFT code", "energy_above_hull_meV_per_atom": 0, "magnetic_order_without_4f_moments": "none"}, "notes_on_the_results": {"notes": ["In 10²¹ V/m², Vzz comes out as +10.5 (asymmetry 0.23) at Nd1 and +11.2 (asymmetry 0.05) at Nd2. That isn't given as a value, since the 4f electrons are frozen as a round shell, which leaves out their own gradient.", "Where the asymmetry is near 1, Vzz's sign and axis say little."]}, "run_times": {"this_property": ["Our DFT code, r²SCAN single point with electric field gradients (32 atoms, 90 k-points): 15 s on 16 vCPUs (AMD EPYC)."]}}